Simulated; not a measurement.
{"formula": "Y5Mg4Al", "space_group": "P4/mmm", "property": "magnetic ground state among collinear orders", "method": {"name": "r²SCAN", "program": "dft", "known_error": "On metals with no moment on V to Ni or in an f shell in our tests, it told rightly whether a magnet has a net moment or is an antiferromagnet in 4 of 7, gave moments to 7 of 18 that have no magnetic order, and made weak magnets' moments several times too large. Its competing phases and elements may have used any of our builds. Put on one zero, their energies agreed within 0.13 meV per atom in nine of ten, but about one magnetic run in fifty ended in another state."}, "notes": ["The moments are spins alone, and a site's is that within a sphere whose radius is about 0.4 of its atom's shortest bond.", "A label such as Y1 counts that element's sites, in the structure's order.", "The polarisation is averaged over about 0.1 eV."], "caution": "Some of these results are doubtful; see the notes after them.", "structure": {"cell": {"a": 3.74, "c": 19.149}, "sites": [["Y", "1a", 0, 0, 0], ["Y", "2g", 0, 0, 0.2054], ["Y", "2g", 0, 0, 0.4089], ["Mg", "2h", 0.5, 0.5, 0.1029], ["Mg", "2h", 0.5, 0.5, 0.3065], ["Al", "1d", 0.5, 0.5, 0.5]], "relaxed_in": "r²SCAN", "starting_structure": "a calculated one from the Alexandria database"}, "values": {"magnetic_order": "ferromagnetic", "kind_of_order_is_decided_in_this_method": false, "net_moment_μB_per_formula_unit": 0.91, "magnetisation_T": 0.039, "site_moments_μB": {"Y1": 0.08, "Y2": 0.12}, "spin_polarisation_at_fermi_level_percent": 7, "list_of_orders": [{"order": "parallel spins", "energy_meV_per_magnetic_atom": 0}, {"order": "parallel spins on Y1 with Y2 opposed", "energy_meV_per_magnetic_atom": 0.1}, {"order": "no moments", "energy_meV_per_magnetic_atom": 6.3}]}, "ground_state": {"method": "r²SCAN", "program": "dft", "energy_above_hull_meV_per_atom": 9}, "notes_on_the_results": {"notes": ["By their coarse meshes of k-points, the list's energies can be several meV off.", "The magnetic order is undecided, since the lowest states are too close to rank with confidence. One of them has a net moment of 0.3 μB per formula unit, and the values are for another. DFT often gives a metal weak moments that the real one lacks, so this one's may not be real.", "No state is clearly lower than this one, of those found from eight collinear starts. The list's distances and energies, per magnetic atom, are from rougher runs with fewer k-points, on the structure relaxed from parallel spins. With the two compared states relaxed and with the full k-points, the best other state lies 7.1 meV per magnetic atom higher. One rougher run, whose opposed spins are slight within the atomic spheres, ended 0.5 meV per magnetic atom above parallel spins, and isn't counted among the other states. So parallel spins may lead by less or not at all. The atoms that count as magnetic here are 3/5 of the Y."]}}